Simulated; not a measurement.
{"formula": "MgGa2", "space_group": "P6_3/mmc", "property": "orbital make-up of the electronic states", "method": {"name": "r²SCAN, with Löwdin's projections of the states", "program": "our DFT code", "known_error": "In our tests on 61 crystals, our DFT code and VASP agreed within 0.05 eV on a centre and 1 point on a share nine times in ten, but another choice of orbitals often changes a share by 10 to 60% of itself, and typically moves a centre by 0.1 eV, or by 0.3 for an early metal's d and 0.7 for a metal's p."}, "notes": ["Our DFT code projects the states on free atoms' orbitals, made orthogonal by Löwdin's method, and our own script averages over energy, so counts and shares are approximate.", "A shell's centre is the mean energy of the middle 80% of its filled states, over all its element's atoms, and its marks are the means around their 10% and 90% points. Its count includes its share of the bonds, so a formally empty shell has one too.", "Energies are from the Fermi level, and states are counted down to −17 eV. A shell may have gaps between its marks, so its centre is a mean and needn't be a level. Weight in a distant band can pull a mark far out, and the centre too.", "Densities of states are of both spins, and are converged to about 5%, except beside narrow peaks and in dips. Those at the Fermi level are averaged over about 0.1 eV, so beside a steep edge they take in its tail.", "The rest of the states lies in shells that aren't named, such as most elements' outer s, or in no orbital, as between the atoms. Most metals' empty p shells aren't projected on, so their neighbours' counts and shares take in part of that weight."], "structure": {"cell": {"a": 4.282, "c": 6.938}, "sites": [["Mg", "2b", 0, 0, 0.25], ["Ga", "4f", "1/3", "2/3", 0.0533]], "relaxed_in": "r²SCAN", "starting_structure": "a measured one from the Crystallography Open Database"}, "values": {"filled_shells": {"Ga 4s": {"electrons_per_atom": 1.1, "centre_eV": -7.02, "lower_mark_eV": -10.1, "upper_mark_eV": -2.5}, "Ga 4p": {"electrons_per_atom": 2.6, "centre_eV": -3.69, "lower_mark_eV": -8.3, "upper_mark_eV": -1.0}}, "states_at_the_fermi_level_per_eV_per_atom": 0.23, "mean_states_per_eV_per_atom_in_ranges_from_the_fermi_level": {"−1.5 to 0 eV": 0.27, "−0.3 to 0 eV": 0.21, "0 to 0.3 eV": 0.24, "0 to 1.5 eV": 0.32}, "shares_at_the_fermi_level_percent": {"Ga 4p": 52, "Ga 4s": 24, "the rest": 25}, "states_at_the_fermi_level_per_eV_per_atom_of_its_element": {"Ga 4s": 0.083, "Ga 4p": 0.18}}, "ground_state": {"method": "r²SCAN", "program": "our DFT code", "energy_above_hull_meV_per_atom": 0, "magnetic_order": "none"}, "notes_on_the_results": {"notes": ["Within 1.5 eV of the Fermi level the density of states, per eV and atom and averaged over about 0.1 eV, is highest (0.42) at +1.05 eV. Within 1.5 eV of the Fermi level it is lowest (0.15) at −0.45 eV."]}, "run_times": {"this_property": ["Our DFT code, r²SCAN single point with density of states (6 atoms, 500 k-points, 3,240-point k-mesh for the density of states): 16 s on 4 vCPUs (AMD EPYC)."]}}